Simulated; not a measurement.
{"formula": "Sr6MgPd", "space_group": "Amm2", "property": "plasma frequency and Fermi velocity", "method": {"name": "r²SCAN", "program": "The DFT code and BoltzTraP2 26.3.1", "known_error": "In our tests on 28 metals, its plasma frequencies missed the measured ones by 13% in the median and were mostly too high, most of all in the magnets Fe and FeSn, at 1.7 and 2.6 times the measured."}, "notes": ["BoltzTraP2 interpolated the bands from 659 irreducible k-points. The sums over the Fermi surface are at 300 K, without spin–orbit coupling. The plasma frequency is Drude's, unscreened. All electrons are taken to have one mean free path λ, which isn't calculated. Correlations that make electrons heavier are left out.", "These are the figures of the magnetic order that is given, and can change much with that order."], "caution": "The crystal's structure or ground state is in some doubt; see the notes after the results.", "structure": {"cell": {"a": 4.366, "b": 12.088, "c": 13.744}, "sites": [["Sr", "2a", 0, 0, 0], ["Sr", "2b", 0.5, 0, 0.2578], ["Sr", "4d", 0, 0.164, 0.7223], ["Sr", "4e", 0.5, 0.2213, 0.4802], ["Mg", "2a", 0, 0, 0.4956], ["Pd", "2b", 0.5, 0, 0.6065]], "relaxed_in": "r²SCAN", "starting_structure": "a calculated one from the Alexandria database"}, "values": {"plasma_frequency_eV": 2.12, "rms_fermi_velocity_1e5_m_per_s": 3.27, "resistivity_times_mean_free_path_1e-16_ohm_m2": 38.2, "lowest_plasma_frequency_eV": 1.88, "highest_plasma_frequency_eV": 2.34, "resistivity_times_mean_free_path_along_best_axis_1e-16_ohm_m2": 32.2, "resistivity_times_mean_free_path_along_worst_axis_1e-16_ohm_m2": 44.4, "spin_polarisation_of_current_percent": -22}, "ground_state": {"method": "r²SCAN", "program": "dft", "energy_above_hull_meV_per_atom": 72, "magnetic_order": "ferromagnetic", "kind_of_order_is_decided_in_this_method": false}, "notes_on_the_results": {"notes": ["The plasma frequency is 2.34 eV along b, 2.12 along a and 1.88 along c, with a root mean square of 2.12.", "The resistivity times λ is 32.2 × 10⁻¹⁶ Ω m² along b, 40.0 along a and 44.4 along c, with a harmonic mean of 38.2.", "The mean plasma frequency is 1.32 eV for the majority spin and 1.66 eV for the minority spin, which add in squares. In these sums the two spins have 0.36 and 0.37 states per eV and atom, with root-mean-square velocities of 2.89 and 3.60 × 10⁵ m/s. With one relaxation time, the current's spin polarisation is 22%, in favour of the minority spin.", "The remaining notes are on the crystal's structure and ground state.", "The magnetic order is undecided, since no order with opposed spins was tried. DFT often gives a metal weak moments that the real one lacks, so this one's may not be real."]}, "run_times": {"this_property": ["r²SCAN single point with band energies, 7 runs (8 atoms, 256 k-points, spin-polarised): from 65 s (bands at 46 k-points) to 2.1 min (bands at 266 k-points) on 16 vCPUs, summing to 12 min.", "BoltzTraP2, band interpolation and Boltzmann transport, 4 runs (8 atoms, 12 bands): from 2 s (46 irreducible k-points) to 6 s (659 irreducible k-points) on 4 vCPUs (AMD EPYC), summing to 13 s.", "Together these used 3.2 vCPU-hours."]}}